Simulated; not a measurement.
{"formula": "C5H3ClCuNS", "space_group": "P2_1/c", "property": "Bader charges", "method": {"name": "r²SCAN+rVV10, with Bader's analysis of the density", "program": "our DFT code", "known_error": "In our tests on over 100 crystals, our DFT code's and VASP's mean charges of an element differed by 0.01 e in the median, and by about 0.3 e at most, in perchlorates, where our DFT code's match a calculation with all the electrons."}, "notes": ["Sites are numbered by element in the order of the structure's list, and are given only where an element's atoms differ by 0.05 e or more.", "A Bader charge is not an oxidation state: in a salt it's usually smaller, and in an alloy it also counts how the atoms share the space.", "Our own script averages the atoms' charges, and gives any maximum of the density on a bond between two like atoms of a non-metal or metalloid to those atoms.", "The remaining notes are on the crystal's structure and ground state.", "r²SCAN+rVV10 puts Cu's and Ag's filled d levels too high, so such a compound's gap is typically 0.6 to 1.1 eV too narrow, and can close."], "values": {"mean_charges_e": {"Cu": 0.58, "C": 0.19, "N": -1.29, "H": 0.1, "S": -0.29, "Cl": -0.25}, "charges_of_unlike_sites_e": {"C1": 0.36, "C2": 0.56, "C3": 0.0, "C4": 0.04, "C5": 0.0}, "mean_basin_volumes_Å3": {"Cu": 13.4, "C": 9.8, "N": 12.7, "H": 5.6, "S": 21.3, "Cl": 28.6}}, "structure": {"cell": {"a": 13.53, "b": 5.855, "c": 7.227, "beta": 98.77}, "sites": [["Cu", "4e", 0.0241, 0.1957, 0.0789], ["C", "4e", 0.167, 0.6451, 0.7302], ["C", "4e", 0.2385, 0.2098, 0.1889], ["C", "4e", 0.2567, 0.7192, 0.8364], ["C", "4e", 0.3296, 0.1399, 0.2854], ["C", "4e", 0.3392, 0.5777, 0.8643], ["N", "4e", 0.158, 0.0722, 0.1641], ["H", "4e", 0.2277, 0.1199, 0.6308], ["H", "4e", 0.261, 0.6102, 0.3945], ["H", "4e", 0.4092, 0.634, 0.9442], ["S", "4e", 0.0658, 0.6677, 0.1784], ["Cl", "4e", 0.4297, 0.1718, 0.8126]], "relaxed_in": "r²SCAN+rVV10", "starting_structure": "a measured one from the Crystallography Open Database"}, "ground_state": {"method": "r²SCAN+rVV10", "program": "our DFT code", "energy_above_hull_meV_per_atom": 314, "magnetic_order": "none"}, "notes_on_the_results": {"notes": ["The remaining notes are on the crystal's structure and ground state.", "Its volume ends 6% smaller than in the measured structure from which it began. The calculation leaves out thermal and zero-point expansion."]}, "run_times": {"this_property": ["Our DFT code, r²SCAN+rVV10 single point with Bader charges (48 atoms, 80 k-points): 32 s on 16 vCPUs (AMD EPYC)."]}}